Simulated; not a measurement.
{"formula": "Rb3NaBe2H8", "space_group": "P-3m1", "property": "band gap under pressure", "method": {"name": "r²SCAN, from cells of slightly less and more volume with the shape and atoms relaxed, at 0 K", "program": "dft", "known_error": "In our tests of r²SCAN on nine mostly stiff crystals without moments, the gap's dE/d ln V was on average 1.0 eV from the measured one and its dE/dP 7 meV per GPa, though a soft crystal's error per GPa can be many times that."}, "notes": ["The remaining notes are on the crystal's structure and ground state.", "The gap in r²SCAN is typically 20 to 30% too narrow, by our tests."], "caution": "Some of these results are doubtful; see the notes after them.", "values": {"gap_slope_with_pressure_meV_per_GPa": 21.0, "gap_slope_with_log_volume_eV": -0.44, "least_direct_gap_slope_with_log_volume_eV": -0.71, "hydrostatic_bulk_modulus_GPa": 21.0}, "structure": {"cell": {"a": 5.675, "c": 7.598}, "sites": [["Rb", "1a", 0, 0, 0], ["Rb", "2d", "1/3", "2/3", 0.3023], ["Na", "1b", 0, 0, 0.5], ["Be", "2d", "1/3", "2/3", 0.7412], ["H", "2d", "1/3", "2/3", 0.9304], ["H", "6i", 0.1934, 0.8066, 0.6734]], "relaxed_in": "r²SCAN", "starting_structure": "a calculated one, made by putting other elements into a structure from the Materials Project or the Crystallography Open Database and relaxing it with the learned potential PET-OMat"}, "ground_state": {"method": "r²SCAN", "program": "dft", "energy_above_hull_meV_per_atom": 11, "band_gap_eV": 4.87, "magnetic_order": "none"}, "notes_on_the_results": {"notes": ["With 2% less and more volume (steps of 0.02 in ln V), and the shape and atoms relaxed, the pressure changes by +0.44 and −0.40 GPa, which is a bulk modulus of 21.0 GPa. Each 1% of volume changes a by 0.30% and c by 0.40%.", "The r²SCAN gap changes by +8 meV when squeezed and by −9 meV when stretched, so dE/d ln V is −0.44 eV and dE/dP is 21.0 meV per GPa.", "The least direct gap changes by +13 meV when squeezed and by −15 meV when stretched, so its dE/d ln V is −0.71 eV and its dE/dP is 33.8 meV per GPa.", "A slope of under 1 eV in the volume is within the method's error, so even its sign is unsure."]}, "run_times": {"this_property": ["r²SCAN relaxation in a fixed cell, 5 runs (14 atoms, 240 k-points): from 6 s (1 step) to 13 s (4 steps) on 16 vCPUs (Intel Xeon), summing to 42 s.", "r²SCAN single point with band energies, 3 runs (14 atoms, 48 k-points, bands at 37 k-points): 13 to 15 s each on 4 vCPUs (Intel Xeon), summing to 41 s.", "Together these used 14 vCPU-minutes."]}}